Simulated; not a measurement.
{"formula": "CH3CsN2O", "space_group": "P2_12_12_1", "property": "vacancy", "of": {"defect": "N vacancy", "site": ["N", "4a", 0.2179, 0.6859, 0.9238], "charge": 0}, "method": {"name": "r²SCAN+rVV10 supercell, relaxed in a fixed cell", "program": "dft", "known_error": "In 25 pure metals the vacancy's energy was 0.3 eV from the measured one on average and up to 1.1 eV off, and five vacancies other than O's in compounds with a gap were 0.2 to 1.1 eV too low; no alloy or metallic compound was checked, and of magnetic compounds only two oxides, whose O vacancies were 0.3 and 0.9 eV too high."}, "notes": ["It is in a supercell of 128 atoms that repeats every 12.7 Å.", "In the compound the chemical potential of N is at most its element's, and wherever it is lower, the vacancy costs less by as much.", "Only the neutral defect was calculated, though in a crystal with a gap a charged one may cost less.", "An element's sites are numbered in the order in which the structure lists them.", "The remaining notes are on the crystal's structure and ground state.", "The gap in r²SCAN+rVV10 is typically 20 to 30% too narrow, by our tests."], "values": {"formation_energy_with_its_atom_put_in_its_element_eV": 2.62, "the_same_with_no_atom_moved_eV": 4.72, "element_as": "N₂ molecules", "change_of_net_moment_muB": 1.0}, "structure": {"cell": {"a": 6.37, "b": 7.179, "c": 8.81}, "sites": [["Cs", "4a", 0.1526, 0.0761, 0.1279], ["C", "4a", 0.1911, 0.5842, 0.0489], ["O", "4a", 0.0406, 0.4682, 0.0627], ["N", "4a", 0.1762, 0.393, 0.6719], ["N", "4a", 0.2179, 0.6859, 0.9238], ["H", "4a", 0.0402, 0.3198, 0.6544], ["H", "4a", 0.1555, 0.229, 0.439], ["H", "4a", 0.181, 0.4929, 0.7549]], "relaxed_in": "r²SCAN+rVV10", "starting_structure": "a calculated one from the Materials Project"}, "ground_state": {"method": "r²SCAN+rVV10", "program": "dft", "energy_above_hull_meV_per_atom": 4, "magnetic_order": "none"}, "notes_on_the_results": {"notes": ["Of the sites that DFT relaxed, the cheapest is N2.", "Relaxing moves the nearest atom, H, by 0.54 Å inwards. The distances that shorten by 0.4 Å or more, to under 3.6 Å, are 1 C–H from 1.92 to 1.11 Å, 1 H–O from 2.86 to 2.04 Å, 1 H–O from 3.11 to 2.09 Å, 1 N–O from 3.59 to 3.00 Å, 1 H–N from 3.75 to 3.24 Å, 1 H–O from 3.80 to 3.25 Å and 2 more, which may include new bonds.", "The crystal's gap in r²SCAN+rVV10 is 4.85 eV, and the vacancy leaves 1.0 electrons in it, about 3.0 eV above the valence band. Its empty levels lie down to about 0.1 eV under the conduction band.", "A learned potential (PET-OMat) gave DFT its first guess, and found no other low minimum by pushing the atoms around this vacancy. From the undistorted crystal, DFT reached the same energy. A further site was relaxed only with that potential, which puts N1 higher, though it can misrank them."]}, "run_times": {"this_property": ["The learned potential PET-OMat, relaxations of a supercell with a vacancy (127 atoms, 2 defect positions): 6.5 min on 16 vCPUs (AMD EPYC).", "r²SCAN+rVV10 relaxation in a fixed cell, 5 runs (4 k-points): from 42 s (128 atoms, 6 steps) to 1.9 min (127 atoms, 12 steps) on 16 vCPUs (Intel Xeon), summing to 6.8 min.", "r²SCAN+rVV10 single point, 7 runs: from 9 s (32 atoms, 64 k-points) to 2.1 min (127 atoms, 16 k-points, spin-polarised) on 16 vCPUs, summing to 5.4 min.", "r²SCAN+rVV10 single point (32 atoms, 16 k-points): 17 s on 4 vCPUs (Intel Xeon).", "Together these used 5.0 vCPU-hours.", "Its runs, timed or not, include those on the perfect crystal, but not any shared ones behind its element's energy."]}}